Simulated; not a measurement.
{"material": "Zr₂Rh on diamond(111)", "family": "contacts to diamond", "design": {"semiconductor": "diamond", "face": "(111)", "contact": "Zr2Rh", "termination": null}, "name": "Zr₂Rh on diamond(111)", "semiconductor": "diamond", "semiconductor_face": "(111)", "contact": "Zr2Rh", "contact_structure": "relaxed from COD 1524522", "contact_space_group": "I4/mcm", "spin": "none, so any magnetic order is left out", "terminating_element": null, "segregated_element": null, "method": "Periodic cells of alternating semiconductor and contact, each with two interfaces and its own orientation of the contact, which takes the strain. The learned potential PET-MAD chose each cell's endings and arrangement. Our DFT code then relaxed all but the semiconductor's middle in r²SCAN (PAW, 480 eV). A barrier joins r²SCAN's Fermi level to the bulk's HSE06 band edges through the electrostatic potential in that middle, with spin–orbit coupling in the valence edge. It and the interface energy are means of the cell's two interfaces. The interface energy is against the bulk semiconductor and the strained contact, whose strain energy is the learned potential's, at the chemical potentials given, which are in the middle of any range that is left free, and against the pure element for any added atoms. That with no reservoir has each cell at the potentials that favour it least, of those that the two crystals allow. A relaxation has settled once its forces are under 0.12 eV/Å and the next step promises under 0.03 eV, or once they are under 0.35 eV/Å and two steps have gained under 0.03 eV.", "check_against_measurements": {"summary": "This method failed its comparison with measurements on such contacts. Against published hole barriers of 38 contacts on bare or terminated diamond, it was 0.62 eV off (root mean square), and 0.31 eV too high on average. The difference between two contacts or terminations was 0.66 eV off, which ties with the 0.67 eV of predicting none. Compounds and interface energies are unchecked. That comparison came before terminated faces were made to keep their order, and a rerun of most of those cases was no better. The calculated gap is 5.30 eV, against a measured 5.47 (as quoted by Baumann and Nemanich, Journal of Applied Physics 83, 2072, 1998). So these values are this method's, and aren't known to be a real contact's.", "properties": {}}, "notes": ["with one cell, the barrier is that of the arrangement found, and another search could give a different one", "every interface is clean and at 0 K; the search lets the outer 3 to 4 Å of each crystal mix, which for a reactive metal can take up most or all of the contact, as that may be only 11 Å thick", "the search is short and can miss the lowest arrangement, and the barriers have no image lowering or band bending", "the k-mesh is shifted to leave out the zone's centre, so states at a band's very edge aren't sampled; a negative barrier means that the Fermi level lies in the band, and its size is rough", "VASP supplied the band edges' small steps from the k-mesh to the true extrema, and the spin–orbit shift"], "electron_barrier_eV": 4.05, "hole_barrier_eV": 1.24, "hse06_band_gap_eV": 5.3, "interface_energy_J_per_m2": 2.59, "interface_energy_with_no_reservoir_J_per_m2": 2.67, "values_are": "means over the cells", "cells_without_a_result": 0, "barrier_standard_error_eV": 0.14, "barrier_standard_error_is": "from the 0.14 eV by which such a contact's cells usually scatter", "chemical_potentials_against_the_elements_eV": {"C": 0.0, "Zr": -0.44, "Rh": -0.89}, "cells": [{"contact_face": "(112)", "contact_strains_percent": [-5.0, -6.6], "area_angstrom2": 43.9, "formula": "C145Rh10Zr19", "electron_barrier_eV": 4.05, "hole_barrier_eV": 1.24, "interface_energy_J_per_m2": 2.59, "rough_electron_barriers_at_the_semiconductors_upper_and_lower_faces_from_the_field_in_its_middle_eV": [4.1, 4.0], "k_mesh": [6, 4, 1], "largest_force_eV_per_angstrom": 0.334, "relaxation_settled": true, "thickest_mixed_layer_angstrom": 0.0, "contact_atoms": 29, "contact_atoms_over_3.6_angstrom_from_the_semiconductors": 17, "structure_from_the_learned_potential": {"lattice_angstrom": [[5.035, 0.0, 0.0], [0.0, 8.722, 0.0], [0.1, -3.221, 31.259]], "species": ["Zr", "Rh", "Rh", "Zr", "Zr", "Zr", "Zr", "C", "C", "C", "C", "C", "C", "C", "C", "C", "C", "C", "C", "C", "C", "C", "C", "C", "C", "C", "C", "C", "C", "C", "C", "C", "C", "C", "C", "C", "C", "C", "C", "C", "C", "C", "C", "C", "C", "C", "C", "C", "C", "C", "C", "C", "C", "C", "C", "C", "C", "C", "C", "C", "C", "C", "C", "C", "C", "C", "C", "C", "C", "C", "C", "C", "C", "C", "C", "C", "C", "C", "C", "C", "C", "C", "C", "C", "C", "C", "C", "C", "C", "C", "C", "C", "C", "C", "C", "C", "C", "C", "C", "C", "C", "C", "C", "C", "C", "C", "C", "C", "C", "C", "C", "C", "C", "C", "C", "C", "C", "C", "C", "C", "C", "C", "C", "C", "C", "C", "C", "C", "C", "C", "C", "C", "C", "C", "C", "C", "C", "C", "C", "C", "C", "C", "C", "C", "C", "C", "C", "C", "C", "C", "C", "C", "Zr", "Rh", "Rh", "Zr", "Zr", "Zr", "Rh", "Rh", "Zr", "Zr", "Zr", "Zr", "Rh", "Rh", "Zr", "Zr", "Zr", "Zr", "Rh", "Rh", "Zr", "Zr"], "cartesian_positions_angstrom": [[3.556, 8.311, -12.78], [1.226, 5.032, -10.696], [3.78, 0.892, -10.619], [1.246, 7.979, -10.468], [3.816, 3.655, -10.448], [1.274, 2.206, -10.329], [3.782, 6.494, -10.294], [1.269, 5.081, -8.512], [3.773, 0.72, -8.492], [2.51, 7.272, -8.475], [0.005, 7.274, -8.474], [1.26, 0.727, -8.471], [2.53, 2.917, -8.465], [5.039, 2.904, -8.462], [3.786, 5.083, -8.46], [1.26, 7.997, -8.001], [2.513, 5.809, -8.001], [0.016, 5.812, -7.993], [3.774, 8.0, -7.992], [1.265, 3.64, -7.986], [3.785, 3.633, -7.989], [5.03, 1.446, -7.988], [2.528, 1.457, -7.989], [2.519, 5.814, -6.431], [5.038, 5.814, -6.423], [1.258, 7.998, -6.421], [1.262, 3.632, -6.416], [3.776, 7.996, -6.421], [-0.0, 1.453, -6.42], [3.783, 3.632, -6.413], [2.522, 1.454, -6.42], [2.515, -0.001, -5.913], [3.774, 6.54, -5.921], [1.261, 6.542, -5.919], [5.036, -0.0, -5.913], [2.521, 4.361, -5.916], [1.261, 2.178, -5.912], [3.78, 2.179, -5.907], [0.003, 4.362, -5.912], [2.518, 8.721, -4.366], [1.26, 6.541, -4.37], [-0.003, 8.72, -4.366], [2.52, 4.365, -4.366], [3.773, 6.543, -4.375], [5.037, 4.361, -4.363], [1.262, 2.179, -4.368], [3.778, 2.182, -4.362], [3.78, 5.09, -3.853], [1.26, 5.088, -3.859], [-0.0, 7.265, -3.856], [3.775, 0.728, -3.855], [2.514, 7.268, -3.856], [1.258, 0.725, -3.856], [0.003, 2.908, -3.854], [2.52, 2.91, -3.857], [3.777, 5.088, -2.313], [1.259, 5.088, -2.313], [0.0, 7.268, -2.313], [3.777, 0.727, -2.313], [2.518, 7.268, -2.313], [1.259, 0.727, -2.313], [0.0, 2.907, -2.313], [2.518, 2.907, -2.313], [0.0, 5.814, -1.799], [2.518, 5.814, -1.799], [1.259, 7.995, -1.799], [0.0, 1.454, -1.799], [3.777, 7.995, -1.799], [2.518, 1.454, -1.799], [1.259, 3.634, -1.799], [3.777, 3.634, -1.799], [0.0, 5.814, -0.257], [2.518, 5.814, -0.257], [1.259, 7.995, -0.257], [0.0, 1.454, -0.257], [3.777, 7.995, -0.257], [2.518, 1.454, -0.257], [1.259, 3.634, -0.257], [3.777, 3.634, -0.257], [1.259, 6.541, 0.257], [3.777, 6.541, 0.257], [2.518, 8.722, 0.257], [1.259, 2.18, 0.257], [0.0, 0.0, 0.257], [3.777, 2.18, 0.257], [2.518, 4.361, 0.257], [0.0, 4.361, 0.257], [1.259, 6.541, 1.799], [3.777, 6.541, 1.799], [2.518, 8.722, 1.799], [1.259, 2.18, 1.799], [0.0, 0.0, 1.799], [3.777, 2.18, 1.799], [2.518, 4.361, 1.799], [0.0, 4.361, 1.799], [2.518, 7.268, 2.313], [0.0, 7.268, 2.313], [3.777, 0.727, 2.313], [2.518, 2.907, 2.313], [1.259, 0.727, 2.313], [0.0, 2.907, 2.313], [3.777, 5.088, 2.313], [1.259, 5.088, 2.313], [2.52, 7.27, 3.852], [0.008, 7.271, 3.854], [3.78, 0.73, 3.859], [2.524, 2.906, 3.852], [1.262, 0.723, 3.858], [0.007, 2.912, 3.853], [3.782, 5.094, 3.858], [1.264, 5.091, 3.858], [1.266, 7.993, 4.373], [1.268, 3.635, 4.368], [5.04, 5.822, 4.367], [2.522, 5.821, 4.366], [0.004, 1.456, 4.367], [3.782, 3.636, 4.367], [2.522, 1.454, 4.367], [3.778, 7.996, 4.368], [3.777, 3.633, 5.905], [1.258, 3.638, 5.912], [2.525, 5.82, 5.91], [5.036, 5.824, 5.913], [5.05, 1.453, 5.913], [1.274, 8.0, 5.914], [2.518, 1.456, 5.922], [3.783, 7.994, 5.922], [1.268, 6.546, 6.414], [5.048, -0.006, 6.418], [3.787, 2.173, 6.412], [-0.005, 4.372, 6.413], [2.521, 4.364, 6.414], [1.261, 2.191, 6.431], [2.525, 0.0, 6.435], [3.774, 6.545, 6.435], [0.004, 4.373, 7.959], [2.524, 4.364, 7.964], [3.791, 2.165, 7.969], [0.016, -0.009, 7.978], [1.267, 6.549, 7.978], [3.777, 6.563, 8.018], [1.262, 2.18, 8.025], [2.525, 8.724, 8.049], [5.011, 2.927, 8.46], [1.264, 5.083, 8.459], [2.556, 2.902, 8.462], [0.015, 7.259, 8.452], [3.812, 0.719, 8.473], [3.779, 5.104, 8.504], [1.252, 0.726, 8.487], [2.512, 7.279, 8.526], [3.803, 5.05, 9.989], [1.133, 6.476, 10.352], [0.183, 0.576, 10.434], [3.944, 2.936, 10.431], [1.401, 3.583, 10.394], [2.682, 0.382, 10.727], [3.786, 5.14, 12.079], [2.534, 2.737, 12.899], [2.548, 7.368, 12.959], [0.042, 2.122, 12.802], [0.036, 7.96, 12.899], [1.246, 5.033, 13.822], [2.673, 0.693, 14.729], [1.178, 7.38, 15.5], [1.167, 2.719, 15.451], [3.758, 6.486, 15.501], [3.743, 3.572, 15.499], [5.043, 0.709, 16.79], [1.235, 5.025, 16.964], [5.017, 2.875, 18.376], [5.187, 7.22, 18.312], [2.518, 2.231, 18.165], [2.601, 7.905, 18.011]]}, "structure_relaxed_in_r2scan": {"lattice_angstrom": [[5.035, 0.0, 0.0], [0.0, 8.722, 0.0], [0.15, -3.285, 31.252]], "species": ["Zr", "Rh", "Rh", "Zr", "Zr", "Zr", "Zr", "C", "C", "C", "C", "C", "C", "C", "C", "C", "C", "C", "C", "C", "C", "C", "C", "C", "C", "C", "C", "C", "C", "C", "C", "C", "C", "C", "C", "C", "C", "C", "C", "C", "C", "C", "C", "C", "C", "C", "C", "C", "C", "C", "C", "C", "C", "C", "C", "C", "C", "C", "C", "C", "C", "C", "C", "C", "C", "C", "C", "C", "C", "C", "C", "C", "C", "C", "C", "C", "C", "C", "C", "C", "C", "C", "C", "C", "C", "C", "C", "C", "C", "C", "C", "C", "C", "C", "C", "C", "C", "C", "C", "C", "C", "C", "C", "C", "C", "C", "C", "C", "C", "C", "C", "C", "C", "C", "C", "C", "C", "C", "C", "C", "C", "C", "C", "C", "C", "C", "C", "C", "C", "C", "C", "C", "C", "C", "C", "C", "C", "C", "C", "C", "C", "C", "C", "C", "C", "C", "C", "C", "C", "C", "C", "C", "Zr", "Rh", "Rh", "Zr", "Zr", "Zr", "Rh", "Rh", "Zr", "Zr", "Zr", "Zr", "Rh", "Rh", "Zr", "Zr", "Zr", "Zr", "Rh", "Rh", "Zr", "Zr"], "cartesian_positions_angstrom": [[3.535, 8.316, -12.756], [1.236, 4.937, -10.768], [3.795, 0.952, -10.622], [1.193, 8.022, -10.501], [3.861, 3.656, -10.497], [1.291, 2.245, -10.294], [3.74, 6.488, -10.246], [1.27, 5.083, -8.501], [3.773, 0.721, -8.479], [2.501, 7.277, -8.476], [0.0, 7.27, -8.476], [1.258, 0.731, -8.474], [2.538, 2.909, -8.463], [5.042, 2.906, -8.462], [3.784, 5.077, -8.464], [1.256, 7.999, -7.997], [2.51, 5.809, -7.998], [0.016, 5.806, -7.998], [3.773, 8.003, -7.995], [1.269, 3.641, -7.99], [3.786, 3.631, -7.982], [5.029, 1.447, -7.985], [2.528, 1.45, -7.983], [2.512, 5.818, -6.424], [5.038, 5.816, -6.423], [1.252, 7.999, -6.418], [1.266, 3.64, -6.416], [3.772, 7.99, -6.422], [0.006, 1.451, -6.419], [3.784, 3.632, -6.412], [2.519, 1.451, -6.417], [2.516, -0.002, -5.914], [3.774, 6.539, -5.916], [1.256, 6.545, -5.916], [5.028, -0.0, -5.917], [2.525, 4.365, -5.915], [1.263, 2.182, -5.914], [3.782, 2.175, -5.915], [0.005, 4.365, -5.914], [2.514, 8.721, -4.365], [1.256, 6.545, -4.365], [-0.003, 8.724, -4.368], [2.52, 4.359, -4.366], [3.775, 6.54, -4.367], [5.04, 4.362, -4.366], [1.261, 2.183, -4.369], [3.78, 2.179, -4.368], [3.779, 5.087, -3.857], [1.263, 5.09, -3.856], [-0.004, 7.272, -3.856], [3.773, 0.727, -3.855], [2.516, 7.268, -3.856], [1.256, 0.73, -3.856], [0.002, 2.908, -3.856], [2.522, 2.904, -3.855], [3.777, 5.088, -2.313], [1.259, 5.088, -2.313], [0.0, 7.268, -2.313], [3.777, 0.727, -2.313], [2.518, 7.268, -2.313], [1.259, 0.727, -2.313], [0.0, 2.907, -2.313], [2.518, 2.907, -2.313], [0.0, 5.814, -1.799], [2.518, 5.814, -1.799], [1.259, 7.995, -1.799], [0.0, 1.454, -1.799], [3.777, 7.995, -1.799], [2.518, 1.454, -1.799], [1.259, 3.634, -1.799], [3.777, 3.634, -1.799], [0.0, 5.814, -0.257], [2.518, 5.814, -0.257], [1.259, 7.995, -0.257], [0.0, 1.454, -0.257], [3.777, 7.995, -0.257], [2.518, 1.454, -0.257], [1.259, 3.634, -0.257], [3.777, 3.634, -0.257], [1.259, 6.541, 0.257], [3.777, 6.541, 0.257], [2.518, 8.722, 0.257], [1.259, 2.18, 0.257], [0.0, 0.0, 0.257], [3.777, 2.18, 0.257], [2.518, 4.361, 0.257], [0.0, 4.361, 0.257], [1.259, 6.541, 1.799], [3.777, 6.541, 1.799], [2.518, 8.722, 1.799], [1.259, 2.18, 1.799], [0.0, 0.0, 1.799], [3.777, 2.18, 1.799], [2.518, 4.361, 1.799], [0.0, 4.361, 1.799], [2.518, 7.268, 2.313], [0.0, 7.268, 2.313], [3.777, 0.727, 2.313], [2.518, 2.907, 2.313], [1.259, 0.727, 2.313], [0.0, 2.907, 2.313], [3.777, 5.088, 2.313], [1.259, 5.088, 2.313], [2.519, 7.271, 3.855], [0.004, 7.269, 3.857], [3.776, 0.732, 3.852], [2.518, 2.911, 3.854], [1.261, 0.727, 3.853], [0.001, 2.911, 3.852], [3.776, 5.096, 3.86], [1.26, 5.091, 3.86], [1.264, 7.995, 4.369], [1.259, 3.637, 4.37], [5.036, 5.821, 4.375], [2.518, 5.822, 4.375], [0.003, 1.458, 4.36], [3.777, 3.64, 4.361], [2.517, 1.457, 4.369], [3.778, 7.998, 4.364], [3.775, 3.641, 5.902], [1.257, 3.636, 5.911], [2.523, 5.825, 5.93], [5.029, 5.826, 5.928], [5.037, 1.455, 5.899], [1.271, 7.998, 5.916], [2.526, 1.457, 5.914], [3.784, 8.002, 5.913], [1.257, 6.547, 6.43], [5.048, 0.002, 6.397], [3.784, 2.185, 6.406], [-0.001, 4.369, 6.415], [2.515, 4.365, 6.415], [1.26, 2.185, 6.417], [2.528, 0.008, 6.431], [3.775, 6.556, 6.457], [0.005, 4.371, 7.964], [2.527, 4.37, 7.97], [3.788, 2.18, 7.953], [0.017, 0.018, 7.932], [1.267, 6.57, 8.013], [3.773, 6.563, 8.056], [1.267, 2.182, 8.0], [2.524, 8.734, 8.024], [5.018, 2.918, 8.462], [1.265, 5.09, 8.468], [2.549, 2.895, 8.452], [-0.006, 7.321, 8.491], [3.811, 0.737, 8.456], [3.786, 5.084, 8.517], [1.261, 0.745, 8.464], [2.518, 7.297, 8.534], [3.787, 4.961, 10.022], [1.224, 6.445, 10.394], [0.045, 0.222, 10.299], [4.002, 2.793, 10.411], [1.446, 3.596, 10.348], [2.586, 0.425, 10.78], [3.774, 5.022, 12.117], [2.532, 2.641, 12.863], [2.449, 7.334, 12.956], [0.068, 2.051, 12.769], [-0.086, 7.899, 12.838], [1.243, 4.988, 13.764], [2.715, 0.674, 14.77], [1.249, 7.339, 15.499], [1.192, 2.668, 15.446], [3.788, 6.451, 15.496], [3.776, 3.572, 15.464], [5.084, 0.636, 16.773], [1.259, 4.982, 16.933], [5.07, 2.824, 18.352], [5.252, 7.117, 18.288], [2.563, 2.225, 18.129], [2.616, 7.932, 18.077]]}}], "notes_on_the_results": {"notes": ["the search could add or remove atoms at the chemical potentials given, as if from a reservoir, and the interface energy includes what that gained; had the two crystals been their only source, with pure elements left over, the same cells would give 2.67 J/m², or less if those elements reacted in turn"]}, "run_times": ["structure search with the learned potential PET-MAD (174 atoms): 853 s on 16 vCPUs (Intel Xeon).", "r²SCAN relaxation in our DFT code (174 atoms): 220 s on 16 vCPUs (Intel Xeon).", "r²SCAN single point in our DFT code (174 atoms): 841 s on 16 vCPUs (Intel Xeon)."]}